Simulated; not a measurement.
{"step": "AlHI2* → AlI2* + H*", "face": "η₂-CuAl(001)", "about": "Part of a network of reactions for the thermal atomic layer deposition of CuAl on itself. The slab was cut from the crystal at rev-vdW-DF2's lattice (a = 12.064, b = 4.085, c = 6.914 Å), and is 11.3 Å thick, with its lowest 70% of atoms held and Al and Cu outermost. That cell is monoclinic, with β = 124.9°. In rev-vdW-DF2 it had the lowest surface energy of 43 endings of 6 low-index faces that aren't polar, each in its smallest cell, at chemical potentials midway between those of the film's equilibria with its two neighbouring solids. In rev-vdW-DF2's tests of this slab with Cl, CO and an adatom, a finer k-mesh than the energies' moved an energy of adsorption by up to 0.02 eV (1.6%), a wider cell (where the site was the same) by 0.01 eV (1.1%), and more held layers by 0.05 eV (3.6%), where the percentages are of those energies' mean size. The film is taken to be this form of the crystal, though it may grow in another, or be amorphous.", "method": "Plane-wave PAW DFT in our DFT code. rev-vdW-DF2 made the structures and vibrations, from starts that learned potentials proposed, and r²SCAN+rVV10, optB88-vdW and RPBE are single points on those structures. optB88-vdW is close kin to rev-vdW-DF2, so their agreement shows little, and RPBE has no dispersion, so it binds large fragments too weakly. A star marks what is adsorbed. Each fragment is alone in its cell on a clean face, where a film that grows is crowded and rough. Energies are electronic, with no zero-point energy unless they say so. The slab is Al60Cu55, with its lowest 80 atoms held, in a cell of 1.23 nm² by 27.5 Å, with a dipole correction. Its k-mesh is 2×2 shifted for structures and 3×3 shifted for energies, which are extrapolated from a Gaussian smearing of 0.2 eV. Each energy had a search for lower electronic states. rev-vdW-DF2's also tested for a magnet, and the other methods have spin only where it found one. Wavenumbers are with the slab held still, so by the reduced mass the stretch of a bond to one of its atoms is too low, by up to about half where that atom is much the lighter. Reactants and products are each at their lowest found, and apart, from runs that aren't among those timed here. Free molecules and solids were relaxed in rev-vdW-DF2 too, in cells and meshes of their own, and each method has one cutoff for them and the slab. Atoms count as bonded within 1.22 times the sum of their covalent radii plus 0.1 Å, and hollows of different stacking aren't told apart.", "search": "The learned potential PET-MAD began 18 scans and 40 guesses with the bonds half made, and refined the lowest, which it also tried at 24 other places. Another learned potential climbed from 32 copies of the lowest tops. DFT tried 4 of the lowest paths, and a lower one may exist. Moves between sites and conformers are taken to be faster than the step. One calculator jumped between all these structures, which is the likely cause of any warning on its trajectory's energy.", "known_errors": ["Against 15 barriers of small molecules on Ru, Rh, Ir and NiAl, derived from measurements (three are those of functionals that match molecular beams, one of them RPBE), the mean absolute error was 0.41 eV (46% of the mean size) in rev-vdW-DF2, 0.50 (55%) in r²SCAN+rVV10, 0.35 (39%) in optB88-vdW and 0.16 (18%) in RPBE. On average rev-vdW-DF2 put the 7 from the gas 0.56 eV (77%) too low, the 5 splittings on the surface 0.29 eV (31%) too low and the 3 recombinations 0.28 eV (22%) too high. In rev-vdW-DF2, 29 differences between them of over 0.2 eV (0.87 on average) were 58% off, and 86% had the right sign. So rev-vdW-DF2 missed our pass mark (0.2 eV and 25%, with differences under 50% off and 85% right in sign). RPBE met it. Trends between faces are barely tested. No measured case had a halogen, a precursor or a large ligand, or was on Mo or a silicide.", "In all 26 whole reactions that were checked against tabulated enthalpies (of metal halides, carbonyls and RuO₄), all four methods put the way from the gaseous precursor to the film too far uphill, by a mean 1.6 to 1.9 eV a molecule (47% to 57% of the mean size). Their spread doesn't show this error, and how it's shared among the steps is unknown.", "A random 162 steps were searched again on PET-MAD alone, about three times as hard and from another seed. In rev-vdW-DF2 its top was over 0.1 eV lower (about 14% of a typical barrier) in 24, and that much higher in 11. Only 10 of the lower ones were converged saddles that lead to the products, and those were at most 0.5 eV lower.", "As a test of the program alone, VASP made r²SCAN+rVV10 single points on the same structures for 1099 steps of smaller fragments without spin. Its barriers differed from our DFT code's by a mean 0.004 eV (0.6% of their mean size), and by at most 0.03."], "outcome": "The top is a saddle that was converged on DFT's forces, with a negative curvature along its mode. DFT relaxations from its two sides gave the structures before and after it. Those could stop at 0.05 eV/Å, so either may be a shelf and no true minimum.", "top_above_the_reactants_eV": {"rev-vdW-DF2": 0.58, "r²SCAN+rVV10": 0.6, "optB88-vdW": 0.67, "RPBE": 0.75, "range": "0.17 eV, 26% of their mean size (0.09 eV without RPBE)"}, "top_above_the_free_molecule_eV": {"rev-vdW-DF2": -1.72, "r²SCAN+rVV10": -1.86, "optB88-vdW": -1.69, "RPBE": -0.75, "range": "1.11 eV, 74% of their mean size (0.17 eV without RPBE)", "signs": "agree"}, "reaction_energy_eV": {"rev-vdW-DF2": 0.12, "r²SCAN+rVV10": 0.21, "optB88-vdW": 0.12, "RPBE": 0.23, "range": "0.11 eV, 65% of their mean size (0.09 eV without RPBE)", "signs": "agree"}, "rates": {"about": "By transition-state theory, at kT/h over the highest in free energy of the top and the two sides, with no tunnelling, diffusion or count of equivalent paths. Where two fragments meet, a constant is per site, and is to be multiplied by both coverages. The adsorbate's atoms vibrate harmonically on a rigid slab, with imaginary modes and those under 50 cm⁻¹ raised to that, which understates the entropy of what is loosely bound.", "°C": [200, 300, 400], "forward": {"rev-vdW-DF2_zero_point_change_to_the_top_eV": -0.07, "rev-vdW-DF2_prefactor_over_the_top_at_300_°C_per_s": "1.6e+13", "log10_rate_constant_per_s": {"rev-vdW-DF2": [7.7, 8.7, 9.4], "r²SCAN+rVV10": [7.5, 8.5, 9.3], "optB88-vdW": [6.6, 7.9, 8.7], "RPBE": [5.9, 7.2, 8.2], "range": [1.8, 1.5, 1.2], "range_without_RPBE": [1.1, 0.8, 0.7]}}, "backward": {"rev-vdW-DF2_zero_point_change_to_the_top_eV": -0.04, "rev-vdW-DF2_prefactor_over_the_top_at_300_°C_per_s": "8.8e+12", "log10_rate_constant_per_s": {"rev-vdW-DF2": [8.4, 9.2, 9.8], "r²SCAN+rVV10": [9.2, 9.9, 10.4], "optB88-vdW": [7.4, 8.4, 9.1], "RPBE": [7.8, 8.7, 9.4], "range": [1.8, 1.5, 1.3], "range_without_RPBE": [1.8, 1.5, 1.3]}}, "from_the_gas": {"about": "Of an ideal gas that is trapped at every collision, and then either leaves or takes this step, on 15 sites a nm².", "collisions_per_site_and_s_at_10_Pa": [4800.0, 4400.0, 4000.0], "log10_chance_per_collision": {"rev-vdW-DF2": [0.0, 0.0, 0.0], "r²SCAN+rVV10": [0.0, 0.0, 0.0], "optB88-vdW": [0.0, 0.0, 0.0], "RPBE": [0.0, 0.0, 0.0], "range": [0.0, 0.0, 0.0], "range_without_RPBE": [0.0, 0.0, 0.0]}}}, "in_rev-vdW-DF2": {"apart": {"AlHI2*": "Al to 1 Al and 1 Cu; H to 1 Al; I to 1 Al", "AlI2*": "Al to 3 Al and 2 Cu; I to 1 Al (×2)", "H*": "H to 1 Al"}, "along_the_path": {"before": {"eV_against_the_top_on_the_structures_mesh": -0.27, "parting_Al1–H2_Å": 1.76, "bonded": "Al to 3 Al and 2 Cu; H to 1 Cu; I to 1 Al (×2)"}, "top": {"eV_against_the_top_on_the_structures_mesh": 0.0, "parting_Al1–H2_Å": 2.8, "bonded": "Al to 3 Al and 2 Cu; H to 1 Cu; I to 1 Al (×2)"}, "after": {"eV_against_the_top_on_the_structures_mesh": -0.11, "parting_Al1–H2_Å": 3.47, "bonded": "Al to 3 Al and 2 Cu; H to 1 Al and 1 Cu; I to 1 Al (×2)"}}, "at_the_top": {"bonds_to_the_slab_Å": {"Al1–Al(s)": [2.56, 2.82, 2.82], "Al1–Cu(s)": [2.65, 2.7], "H2–Cu(s)": [1.54], "I3–Al(s)": [2.88], "I4–Al(s)": [2.88]}, "own_bonds_Å": {"Al1–I3": 2.67, "Al1–I4": 2.66}, "bader_charge_e": -0.79, "bader_charges_e": {"Al1": 0.9, "H2": -0.27, "I3": -0.71, "I4": -0.71}, "work_function_eV": {"clean": 4.09, "with_it": 4.36}, "d_band_centre_of_the_bonded_atoms_when_clean_eV": -3.68, "largest_move_of_a_slab_atom_Å": 0.24, "wavenumbers_cm-1": "354i 36 41 49 54 74 92 179 273 300 353 1673", "structure_Å": "Al1 0.00 0.00 1.48; H2 1.08 2.58 1.54; I3 -1.82 1.45 2.77; I4 2.15 -0.82 2.81; Cu(s) 0.11 0.17 -1.17; Al(s) 2.39 -0.24 0.00; Al(s) -1.37 1.95 -0.03; Cu(s) 1.19 2.00 0.11; Al(s) -1.12 -1.92 0.21"}}, "notes": ["No barrier was sought between the gas and its adsorbed state."], "run_times": ["a search for a fragment's poses with the learned potential PET-MAD (119 atoms): 456 s on 16 vCPUs (AMD EPYC).", "a search for a step's saddles with the learned potential PET-MAD (119 atoms): 1,431 s on 16 vCPUs (Intel Xeon).", "rev-vdW-DF2 search for a saddle and its ends in our DFT code, with the learned potential PET-MAD choosing the steps, 2 runs (119 atoms): 987 to 1,140 s each on 16 vCPUs (Intel Xeon).", "rev-vdW-DF2 relaxation of a slab in our DFT code (115 atoms): 109 s on 16 vCPUs (Intel Xeon).", "rev-vdW-DF2 single point on a slab in our DFT code, with a search for lower electronic states, 3 runs (115 to 119 atoms): 61 to 699 s each on 16 vCPUs (Intel Xeon).", "r²SCAN+rVV10 single point on a slab in our DFT code, with a search for lower electronic states, 2 runs (115 to 119 atoms): 171 to 655 s each on 16 vCPUs (AMD EPYC, Intel Xeon).", "optB88-vdW single point on a slab in our DFT code, with a search for lower electronic states, 2 runs (115 to 119 atoms): 46 to 266 s each on 16 vCPUs (AMD EPYC, Intel Xeon).", "RPBE single point on a slab in our DFT code, with a search for lower electronic states, 2 runs (115 to 119 atoms): 43 to 119 s each on 16 vCPUs (AMD EPYC, Intel Xeon).", "searches for saddles and their ends with a learned potential, and not DFT (119 atoms): 21 s on one shared H100.", "rev-vdW-DF2 force constants of an adsorbate by finite differences in our DFT code (119 atoms): 940 s on 16 vCPUs (Intel Xeon)."]}